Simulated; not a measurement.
{"formula": "ZnPt3O6", "space_group": "Cmmm", "property": "point defect", "of": {"defect": "Cl on O's site", "site": ["O", "4j", 0, 0.1493, 0.5]}, "method": {"name": "DD-RSH-CAM supercell at one k-point, with the atoms held where r²SCAN left them after a search in PBEsol, and corrected for its size", "program": "VASP 6.6.1, with our DFT code for the band gap and the permittivities, and pydefect 0.10.1 for the correction", "known_error": "Seventeen donors' levels were 0.19 eV from measured ones on average, but the six deeper than 0.1 eV were 0.4 off and the worst 1.7."}, "notes": ["Charges from +1 to −1 were calculated, in a supercell of 80 atoms whose images lie 9.5 Å apart. There, at one mean-value k-point, away from Γ, VASP relaxed twelve defect structures with PBEsol, and then, with r²SCAN, the best at each charge that the defect held. A relaxation stops, often at its first step in the second functional, once it is predicted to gain under 4 meV more in the first or 8 meV in the second, and that gain is counted. One that runs out of steps may have up to 50 meV left. The size correction (after Kumagai and Oba) uses a static permittivity of 13.4 to 19.5 by axis. Of two sites it is on the one that is lowest at a charge of +1, by 0.71 eV in PBEsol. Its other charges were started only there, and on another site its levels may differ.", "Each charge's spin was chosen at a k-point that splits degenerate levels, and in PBEsol unless another came close there, so a higher one may be the true one. Only the nearest neighbours are listed, so longer bonds may be left out.", "The remaining notes are on the crystal's structure and ground state.", "The gap of an oxide of Zn, Cd, In or tetravalent Sn in r²SCAN is often half the real one."], "caution": "Some of these results are doubtful; see the notes after them.", "structure": {"cell": {"a": 7.112, "b": 9.937, "c": 3.173}, "sites": [["Zn", "2a", 0, 0, 0], ["Pt", "2b", 0.5, 0, 0], ["Pt", "4f", 0.25, 0.25, 0.5], ["O", "4j", 0, 0.1493, 0.5], ["O", "8p", 0.211, 0.3722, 0]], "relaxed_in": "r²SCAN", "starting_structure": "a calculated one from the Materials Project"}, "values": {"host_band_gap_eV": 1.36, "stable_charges": [1, -1], "further_charges_may_be_stable": true, "transition_levels": [{"charges": "+1/-1", "above_valence_band_eV": 1.05, "below_conduction_band_eV": 0.31}]}, "ground_state": {"method": "r²SCAN", "program": "our DFT code", "energy_above_hull_meV_per_atom": 0, "magnetic_order": "none"}, "notes_on_the_results": {"notes": ["VASP then ran DD-RSH-CAM on three of the defect's structures and on the perfect cell, with the atoms held. Those are the states that were stable in r²SCAN or might become so, and the hybrid hasn't tested any other charge. The valence-band top is the perfect cell's highest level, moved by r²SCAN's step from its k-point to the true top, and the gap of 1.4 eV is DD-RSH-CAM's by our DFT code. These values leave out spin–orbit coupling, which narrows the ground state's gap by 0.07 eV. DD-RSH-CAM's share of exact exchange falls from 100% at short range to 9% at long range, which is the inverse of the crystal's electronic permittivity, and is half way between at 0.3 Å. Where a band edge is made of d levels whose shell isn't full, DD-RSH-CAM's gap can be far too wide: by 1 to 3 eV in the monoxides from MnO to NiO (Liu et al., 2020, J. Phys.: Condens. Matter 32, 015502). In our tests it is 0.7 eV too wide in TiO₂, whose shell is empty, and in LiCoO₂, whose cobalt has no moment, it is 6.5 eV where HSE06 gives 4.2.", "As the Fermi level rises through the gap, the defect's charge goes from +1 to −1. (+1/−1) lies 1.05 eV above the valence-band top and 0.31 eV below the conduction-band bottom. It takes more than one electron at once, but there the charge 0 lies 0.01 eV higher, so near that a negative U isn't shown.", "Counting from the valence-band top, the study from r²SCAN's energies, in HSE06's gap of 1.2 eV, has (+1/0) at 1.14 eV. That puts (+1/0) 0.08 eV below HSE06's conduction-band bottom.", "At a charge of +1, it has 2 Pt at 2.23 Å, 2 Zn at 2.42 Å and 4 O at 2.68 Å, where O had 2 Pt at 2.04 Å, 2 Zn at 2.17 Å and 4 O at 2.61 Å. At a charge of −1, with two unpaired electrons and 46% of the atoms' spin on two Pt, it has 2 Pt at 2.24 Å, 2 Zn at 2.43 Å and 4 O at 2.70 Å, where O had 2 Pt at 2.04 Å, 2 Zn at 2.17 Å and 4 O at 2.61 Å.", "At a charge of −1, DD-RSH-CAM leaves a force of 1.0 eV/Å, net of any in the perfect cell, on an atom, so that state might gain up to some tenths of an eV by relaxing.", "This method has missed carriers that trap themselves on low-spin Co in its oxides, so it may miss one on Pt here, and a level near a band edge may in truth be deeper. At a charge of −1 the extra electrons spread widely from each of the search's usual starting structures that settled in PBEsol, whose conduction band lies too low. So four distorted starting structures were relaxed again at a k-point where that band lies 0.11 eV higher. None gave a settled structure with those electrons localised in the gap. A DX centre isn't ruled out."]}, "run_times": {"this_property": ["Our DFT code, r²SCAN DFPT permittivity and Born charges with their ground state (10 atoms, 336 k-points, 1,344-point k-mesh for the density and further k-points of its own for the field's response): 2.6 min on 16 vCPUs (AMD EPYC).", "Our DFT code, RPA@r²SCAN dielectric matrix at one q-point with its ground state (10 atoms, 9 k-points, 1,006 empty bands, 150 eV screening cutoff): 12 s on 16 vCPUs (AMD EPYC).", "Our DFT code, DD-RSH-CAM single point (10 atoms, 150 k-points): 55 s on 16 vCPUs (AMD EPYC).", "Our DFT code, DD-RSH-CAM's screened stand-in single point with band energies (10 atoms, 150 k-points, bands at 4 k-points): 1.7 min on 16 vCPUs (AMD EPYC).", "Our DFT code, r²SCAN single point (10 atoms, 105 k-points): 8 s on 4 vCPUs (AMD EPYC).", "Our DFT code, HSE06 single point with band energies (10 atoms, 150 k-points, bands at 4 k-points): 80 s on 16 vCPUs (AMD EPYC).", "Our DFT code, r²SCAN single point with band energies (10 atoms, 150 k-points, bands at 4 k-points): 10 s on 4 vCPUs (AMD EPYC).", "Our DFT code, r²SCAN DFPT Γ-point phonons, permittivity and Born charges with their ground state (10 atoms, 336 k-points, 1,344-point k-mesh for the density and further k-points of its own for the field's response): 2.2 min on 16 vCPUs (AMD EPYC).", "pydefect, finite-size charge corrections, 14 runs: 2 to 3 s each on 4 vCPUs, summing to 29 s.", "Its runs, timed or not, include those on the perfect crystal, and the semilocal search for the defect's structures."]}}